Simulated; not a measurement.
{"material": "amorphous Si₆₀Ca₃₀Al₁₀ oxide", "family": "silicate glasses and oxynitrides", "design": {"base": "Si", "second": "Al", "second_percent": 10, "third": "Ca", "third_percent": 30, "fourth": null, "fourth_percent": 0, "nitrogen": 0}, "nominal_atomic_percent": {"Al": 3.77, "Ca": 11.32, "O": 62.26, "Si": 22.64}, "method": "One cell of this glass, which learned potentials quenched from the melt and DFT then relaxed. One cell's values scatter about the glass's. Springs kept the hot anions from pairing. So fast a quench leaves more disorder than a real glass has, and the composition may really crystallise or unmix. VASP then calculated the cells in r²SCAN+rVV10 at one k-point, without spin. A cell counts as relaxed if no force is over 0.15 eV/Å. A learned potential proposes how the ions follow a strain or a field, and directions in which it slides are pinned. That can leave one cell's modulus a fifth too high. The moduli are Voigt's averages, an upper bound. Neighbours are counted within 1.32 times the cation's usual distance to its three nearest anions, and their means are over the cations. The mean bond length averages each kind of bond's median. The formation energy is from the elements' crystals and molecules, whose runs had their own cutoff and k-meshes, with no correction. The electrons' responses are plain r²SCAN's. The spectrum is of independent electrons on a finer mesh, with the empty bands raised by HSE06's shift. Tauc's line is fitted where α is 30,000 to 200,000 per cm, and no gap is given where it ends well below the cells' lowest transitions. The index is at 633 nm, from ε∞ in a finite field, with that spectrum's dispersion.", "check_against_measurements": {"summary": "Against measurements on dense films and bulk glasses of oxides and oxynitrides, this method's mean error, and its root-mean-square error in a change, were: density 1% low and 5% (45 cases); Young's modulus 18% low and 21% (29 cases); index 1% high and 3% (34 cases); dielectric constant κ 3% low and 37% (76 cases); Tauc gap 13% low and 23% (31 cases, and 1 with no value). Over amorphous materials of all sorts, they were 1% high and 2% for 50 bond lengths, and 1% high and 13% for 53 coordination numbers. No formation energy or thermal conductivity was compared.", "properties": {"density": {"bar": "met", "least_change_taken_as_resolved": "12%"}, "Young's modulus": {"bar": "missed, with an error in a change of 21% (23% among films), against a bar of 11% and 64% for predicting no change", "least_change_taken_as_resolved": "26%"}, "refractive index": {"bar": "missed, with an error in a change of 4.1% among films, against a bar of 3.5% and 19% for predicting no change", "least_change_taken_as_resolved": "7%"}, "dielectric constant κ": {"bar": "missed, with an error in a change of 37% (45% among films), against a bar of 15% and 90% for predicting no change", "least_change_taken_as_resolved": "57%"}, "Tauc gap": {"bar": "missed, with an error in a change of 23%, against a bar of 9% and 39% for predicting no change", "least_change_taken_as_resolved": "26%"}, "mean bond length": {"bar": "missed, with an error in a change of 2.7% among films, against a bar of 2% and 22% for predicting no change", "least_change_taken_as_resolved": "4%"}, "mean coordination number": {"bar": "missed, with an error in a change of 13% (15% among films), against a bar of 10% and 69% for predicting no change", "least_change_taken_as_resolved": "17%"}}}, "atoms_in_the_cell": {"Al": 4, "Ca": 11, "O": 63, "Si": 23}, "density_g_per_cm3": 2.582, "youngs_modulus_gpa": 66.873, "mean_coordination": 4.605, "mean_bond_length_angstrom": 1.934, "formation_energy_ev_per_atom": -3.108, "static_dielectric_constant": 6.719, "refractive_index": 1.571, "tauc_gap_ev": 6.464, "bulk_modulus_gpa": 43.229, "shear_modulus_gpa": 26.918, "electronic_dielectric_constant": 2.434, "hse06_gap_between_levels_at_gamma_ev": 5.625, "failures": [], "structure_from_the_learned_potential": {"cubic_cell_side_angstrom": 11.271, "positions_angstrom": {"Al": [[1.859, 7.533, 3.721], [6.238, 7.321, 3.872], [1.864, 8.595, 8.251], [8.46, 8.232, 10.106]], "Ca": [[0.348, 8.721, 10.859], [9.1, 7.937, 4.611], [3.025, 2.926, 7.275], [3.697, 10.392, 10.024], [9.417, 0.539, 5.621], [0.024, 2.893, 9.294], [8.324, 4.941, 2.708], [5.763, 1.568, 9.95], [6.804, 7.151, 7.694], [2.034, 11.059, 2.904], [3.022, 5.984, 9.284]], "O": [[2.945, 7.711, 7.21], [2.392, 7.827, 2.087], [7.545, 8.423, 0.297], [9.481, 5.572, 4.386], [5.159, 5.642, 8.924], [2.868, 5.115, 7.078], [6.295, 5.061, 0.661], [8.748, 5.05, 0.259], [1.118, 1.693, 7.706], [5.406, 10.927, 8.685], [10.902, 10.384, 3.808], [1.324, 2.897, 0.271], [4.696, 4.391, 2.596], [0.603, 11.144, 5.913], [6.563, 8.433, 5.211], [9.319, 9.346, 2.015], [4.314, 10.833, 2.566], [5.823, 11.025, 4.75], [6.736, 5.695, 4.421], [10.223, 1.168, 10.169], [5.091, 2.951, 8.229], [8.999, 7.482, 7.051], [4.016, 3.659, 0.171], [7.693, 7.492, 2.81], [7.267, 8.966, 8.909], [0.096, 5.33, 0.433], [7.264, 10.527, 6.804], [5.484, 11.23, 0.198], [2.77, 6.516, 4.759], [0.234, 7.925, 8.311], [9.948, 7.247, 10.643], [6.723, 4.756, 7.043], [5.12, 1.915, 3.375], [4.961, 6.37, 6.085], [6.634, 9.81, 2.249], [7.942, 0.28, 9.069], [2.327, 3.761, 9.398], [10.022, 0.719, 2.028], [0.521, 10.14, 1.369], [0.725, 1.993, 3.356], [0.257, 6.859, 3.808], [9.63, 9.729, 10.017], [1.695, 10.357, 8.201], [5.154, 3.771, 5.187], [10.41, 3.352, 1.865], [1.544, 4.333, 2.391], [2.92, 3.22, 4.279], [4.439, 8.945, 0.792], [7.001, 3.948, 9.669], [3.287, 1.394, 10.353], [7.592, 6.536, 9.763], [8.383, 10.163, 4.585], [10.301, 4.833, 9.348], [1.815, 9.187, 4.41], [0.525, 4.236, 4.791], [4.87, 7.429, 2.882], [10.34, 11.223, 7.883], [3.224, 0.555, 4.648], [2.426, 8.351, 9.875], [9.389, 2.223, 4.121], [10.891, 8.725, 5.903], [11.208, 6.175, 6.359], [3.957, 6.239, 0.701]], "Si": [[6.959, 10.022, 5.282], [4.717, 4.836, 1.027], [11.014, 5.677, 4.816], [10.358, 2.044, 2.896], [3.275, 6.419, 6.266], [1.433, 3.445, 3.748], [5.895, 4.303, 8.455], [4.466, 3.323, 3.791], [6.896, 10.45, 8.403], [10.474, 10.447, 2.201], [10.585, 7.502, 7.069], [4.621, 0.442, 3.951], [5.314, 10.234, 1.392], [9.554, 11.24, 9.409], [2.773, 2.863, 10.654], [0.491, 9.775, 5.061], [0.52, 3.983, 1.189], [0.694, 0.175, 7.537], [7.356, 5.228, 10.653], [3.907, 7.623, 1.62], [7.81, 8.782, 1.786], [5.908, 5.102, 5.673], [10.091, 5.639, 10.672]]}}, "structure_relaxed_by_dft": {"cubic_cell_side_angstrom": 11.231, "positions_angstrom": {"Al": [[1.839, 7.497, 3.697], [6.203, 7.283, 3.867], [1.874, 8.566, 8.219], [8.431, 8.216, 10.075]], "Ca": [[0.366, 8.687, 10.822], [9.067, 7.898, 4.608], [3.012, 2.905, 7.239], [3.691, 10.352, 9.994], [9.343, 0.541, 5.638], [0.024, 2.913, 9.253], [8.298, 4.946, 2.685], [5.751, 1.57, 9.926], [6.785, 7.128, 7.671], [2.012, 11.016, 2.9], [3.006, 5.957, 9.243]], "O": [[2.931, 7.691, 7.154], [2.36, 7.8, 2.059], [7.491, 8.384, 0.293], [9.424, 5.539, 4.399], [5.153, 5.624, 8.891], [2.869, 5.09, 7.051], [6.28, 5.055, 0.662], [8.731, 5.034, 0.259], [1.114, 1.701, 7.682], [5.385, 10.907, 8.645], [10.873, 10.343, 3.775], [1.335, 2.864, 0.295], [4.682, 4.381, 2.594], [0.584, 11.119, 5.885], [6.542, 8.393, 5.207], [9.291, 9.302, 1.987], [4.278, 10.781, 2.562], [5.793, 10.976, 4.742], [6.72, 5.659, 4.391], [10.206, 1.189, 10.151], [5.068, 2.933, 8.203], [8.961, 7.466, 7.041], [4.02, 3.625, 0.171], [7.665, 7.457, 2.807], [7.247, 8.947, 8.874], [0.12, 5.303, 0.393], [7.265, 10.516, 6.774], [5.471, 11.199, 0.203], [2.759, 6.467, 4.716], [0.243, 7.903, 8.303], [9.915, 7.239, 10.625], [6.727, 4.721, 7.018], [5.085, 1.892, 3.351], [4.954, 6.339, 6.052], [6.61, 9.78, 2.254], [7.916, 0.303, 9.05], [2.312, 3.751, 9.373], [9.962, 0.723, 2.004], [0.53, 10.124, 1.34], [0.725, 1.984, 3.332], [0.234, 6.827, 3.79], [9.595, 9.709, 10.002], [1.691, 10.324, 8.168], [5.148, 3.735, 5.18], [10.37, 3.357, 1.866], [1.543, 4.339, 2.391], [2.911, 3.207, 4.275], [4.423, 8.913, 0.778], [6.986, 3.923, 9.642], [3.277, 1.373, 10.304], [7.585, 6.519, 9.719], [8.361, 10.12, 4.554], [10.241, 4.85, 9.271], [1.811, 9.142, 4.398], [0.514, 4.208, 4.794], [4.844, 7.398, 2.864], [10.301, 11.185, 7.867], [3.194, 0.546, 4.656], [2.445, 8.31, 9.839], [9.352, 2.205, 4.123], [10.845, 8.704, 5.896], [11.177, 6.165, 6.342], [3.931, 6.21, 0.682]], "Si": [[6.939, 9.983, 5.262], [4.703, 4.815, 1.024], [10.961, 5.646, 4.812], [10.312, 2.036, 2.887], [3.269, 6.39, 6.226], [1.427, 3.434, 3.741], [5.884, 4.278, 8.424], [4.452, 3.305, 3.781], [6.879, 10.433, 8.369], [10.434, 10.415, 2.172], [10.549, 7.482, 7.064], [4.588, 0.428, 3.95], [5.291, 10.199, 1.394], [9.528, 11.222, 9.394], [2.766, 2.842, 10.617], [0.483, 9.743, 5.042], [0.525, 3.969, 1.187], [0.691, 0.184, 7.508], [7.338, 5.214, 10.613], [3.879, 7.594, 1.601], [7.777, 8.744, 1.781], [5.907, 5.068, 5.651], [10.059, 5.632, 10.617]]}}, "run_times": ["melt and quench on the learned potential PET-MAD-S 1.6 (with VASP's single points, to correct its pressure), 6 runs (98 to 103 atoms): 6,612 to 8,080 s each on 4 vCPUs (AMD EPYC).", "r²SCAN+rVV10 relaxation in VASP, 6 runs (98 to 103 atoms): 280 to 2,750 s each on 16 vCPUs (AMD EPYC).", "r²SCAN response to a field in VASP, 4 runs (98 to 103 atoms): 1,029 to 2,357 s each on 16 vCPUs (AMD EPYC).", "r²SCAN+rVV10 force constants in VASP, 4 runs (98 to 103 atoms): 466 to 1,284 s each on 16 vCPUs (AMD EPYC, Intel Xeon).", "r²SCAN+rVV10 elastic constants in VASP, 5 runs (98 to 103 atoms): 757 to 1,462 s each on 16 vCPUs (AMD EPYC).", "HSE06 levels in VASP, 4 runs (98 to 103 atoms): 198 to 278 s each on 16 vCPUs (AMD EPYC).", "r²SCAN optical spectrum in VASP, 4 runs (98 to 103 atoms): 398 to 759 s each on 16 vCPUs (AMD EPYC, Intel Xeon).", "r²SCAN response to a field in VASP (again, by damped steps, as the Born charges had missed their sum rule) (103 atoms): 2,583 s on 16 vCPUs (AMD EPYC)."]}